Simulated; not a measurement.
{"formula": "La3Ta2N6", "space_group": "I4/mmm", "property": "core-level shift in X-ray photoemission", "of": {"line": "N 1s", "reference": "TiN, in space group 225"}, "method": {"name": "r²SCAN without spin–orbit coupling, with a core electron lifted to the Fermi level on one atom in a supercell of 88 atoms, and the valence electrons relaxed (ΔSCF). Our own script subtracts the reference crystal's result", "program": "VASP 6.6.1", "known_error": "In our tests on 43 lines of metals it missed the measured shifts by 0.3 eV on average, and Pd's and Pt's in intermetallics were about 0.6 too high."}, "notes": ["The sites of N are numbered as the structure lists them, and a value without a site is the mean over its atoms.", "A positive shift is a higher binding energy than the reference's. The initial-state part is from the level's depth in the ground state, and the screening part is positive where the hole is screened less well than in the reference. Satellites, vibrations and surfaces are left out.", "The level's depth is from the crystal's own cell, and the screening part from two runs of the supercell with the same settings, with the hole and without. There the hole's atom is a species of its own, and the others may have softer PAW files.", "The reference was calculated at its measured structure."], "structure": {"cell": {"a": 4.07, "c": 20.177}, "sites": [["La", "2a", 0, 0, 0], ["La", "4e", 0, 0, 0.1805], ["Ta", "4e", 0, 0, 0.3988], ["N", "4e", 0, 0, 0.3024], ["N", "8g", 0, 0.5, 0.0861]], "relaxed_in": "r²SCAN", "starting_structure": "a measured one from the Crystallography Open Database"}, "values": {"binding_energy_from_the_fermi_level_eV": 396.47, "binding_energy_shift_eV": -0.7, "initial_state_part_eV": -0.72, "screening_part_eV": 0.02, "binding_energy_from_the_fermi_level_by_site_eV": {"N1": 396.66, "N2": 396.37}, "binding_energy_shift_by_site_eV": {"N1": -0.51, "N2": -0.8}, "initial_state_part_by_site_eV": {"N1": -0.49, "N2": -0.84}, "screening_part_by_site_eV": {"N1": -0.02, "N2": 0.04}, "counted_from": "the Fermi level", "reference_counted_from": "the Fermi level"}, "ground_state": {"method": "r²SCAN", "program": "our DFT code", "energy_above_hull_meV_per_atom": 0, "magnetic_order": "none"}, "run_times": {"this_property": ["VASP, r²SCAN ground state with its core levels, 2 runs: 46 s (2 atoms, 22×22×22 k-mesh) and 3.2 min (11 atoms, 576 k-points) on 16 vCPUs (AMD EPYC).", "VASP, r²SCAN ΔSCF core-level binding energy from a ground state and a core-hole run, 3 runs: from 6.1 min (54 atoms, 4×4×4 k-mesh) to 37 min (88 atoms, 25 k-points) on 16 vCPUs (AMD EPYC), summing to 70 min.", "Together these used 20 vCPU-hours.", "Its runs, timed or not, include those on its reference."]}}